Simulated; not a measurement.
{"formula": "Zn4SeS3", "space_group": "P-43m", "property": "a dopant's or impurity's charge states, levels and formation energy", "of": {"defect": "Pt on Zn's site"}, "series": ["Guests on Zn's site in Zn4SeS3 (P-43m)", "Pt on Zn's site in different crystals"], "results": {"r²SCAN": {"method": {"name": "r²SCAN supercell at one k-point, searched from several starting structures in PBEsol, corrected for its size, and set against HSE06's band edges, with the energies of the states that are stable or nearly so from a larger supercell of 96 atoms", "program": "VASP 6.6.1 for the supercells and the alignment of the band edges, and our DFT code for the host's permittivities, gap in HSE06 and competing phases, with our own scripts for the search, the relaxations and the size correction", "known_error": "As it's run here, against 33 measured levels of 4d and 5d metals on a site (21 in Si or Ge), this method was 0.18 eV off on average, or 14% of the gap (35% at worst), and mostly too high, where guessing mid-gap is 26% off. Any that it didn't find in the gap (5) count as at its edge. That passed our mark. The tests of the method as it's run here weren't blind: the calculation, and our rules for which values count, were refined after results on those cases had been seen, though nothing was fitted to them. Formation energies were checked only for 8 interstitial 3d metals in Si, and were 0.43 eV (16%) from measured ones on average, and mostly too low.", "formation_energies": "They are VASP's, all raised by 0.01 eV, which is our DFT code's difference from it on single points at a charge of 0, each with its own elements. That is because VASP's PAW files here are lighter."}, "values": {"host_band_gap_in_HSE06_eV": 3.03, "stable_charges": [1, 0, -1, -2], "further_charges_may_be_stable": true, "transition_levels": [{"charges": "+1/0", "above_valence_band_eV": 0.82, "below_conduction_band_eV": 2.21}, {"charges": "0/-1", "above_valence_band_eV": 1.78, "below_conduction_band_eV": 1.25}, {"charges": "-1/-2", "above_valence_band_eV": 2.6, "below_conduction_band_eV": 0.43}], "formation_energy_with_fermi_level_at_valence_band_top_eV": {"+3": 1.99, "+2": 1.42, "+1": 1.4, "0": 2.22, "-1": 4.0, "-2": 6.61}, "formation_energy_with_fermi_level_in_mid_gap_eV": 2.22, "growth_for_these_energies": {"favours_the_defect": "most", "chemical_potentials_from_elements_at_0_K_eV": {"Pt": -0.2, "Zn": -1.07}, "in_equilibrium_with": ["the phases into which the crystal would decompose, in its place", "solid PtS from the Materials Project", "solid ZnS from the Materials Project"]}, "unpaired_electrons": {"+1": null, "0": 2, "-1": 1, "-2": 0}}, "bader_charges": {"method": "Bader's partition of r²SCAN's density in our DFT code, on VASP's structures and spins, in units of e. They are usually much smaller than formal charges.", "by_the_cell's_charge": {"+1": {"guest": 0.37, "atom_that_it_replaces": 0.93, "nearest_neighbours": [{"element": "Se", "count": 1, "mean_charge": -0.57, "in_the_perfect_crystal": -0.84}, {"element": "S", "count": 3, "mean_charge": -0.73, "in_the_perfect_crystal": -0.97}]}, "0": {"guest": 0.25, "atom_that_it_replaces": 0.93, "nearest_neighbours": [{"element": "Se", "count": 1, "mean_charge": -0.63, "in_the_perfect_crystal": -0.84}, {"element": "S", "count": 3, "mean_charge": -0.81, "in_the_perfect_crystal": -0.97}]}, "−1": {"guest": 0.01, "atom_that_it_replaces": 0.93, "nearest_neighbours": [{"element": "Se", "count": 1, "mean_charge": -0.68, "in_the_perfect_crystal": -0.84}, {"element": "S", "count": 2, "mean_charge": -0.84, "in_the_perfect_crystal": -0.97}]}, "−2": {"guest": -0.24, "atom_that_it_replaces": 0.93, "nearest_neighbours": [{"element": "Zn", "count": 1, "mean_charge": 0.94, "in_the_perfect_crystal": 0.93}, {"element": "S", "count": 3, "mean_charge": -0.89, "in_the_perfect_crystal": -0.97}]}}}, "second_code": {"method": "Our DFT code repeated the stable states in r²SCAN as single points on VASP's structures and spins, with its own PAW files and its own energies of the elements. It then searched each for a lower electronic state, with the spin free and the atoms held. The structures, the band edges, any change in a larger supercell and any hydrogen-like estimate are taken from the first calculation, so those aren't checked.", "levels_above_valence_band": {"(+1/0)": {"VASP_eV": 0.82, "dft_eV": 0.82, "difference_as_percent_of_the_gap": 0.1}, "(0/−1)": {"VASP_eV": 1.78, "dft_eV": 1.78, "difference_as_percent_of_the_gap": -0.1}, "(−1/−2)": {"VASP_eV": 2.6, "dft_eV": 2.61, "difference_as_percent_of_the_gap": 0.1}}, "formation_energy_from_the_elements_in_mid_gap": {"VASP_eV": 3.08, "dft_eV": 3.09, "difference_as_percent": 0.5}, "search_by_charge": {"+1": "It found no state more than 0.05 eV lower.", "0": "It found no state more than 0.05 eV lower.", "−1": "It found no state more than 0.05 eV lower.", "−2": "It found no state more than 0.05 eV lower."}}, "g0w0": {"method": "Our DFT code ran G₀W₀ from r²SCAN, without spin–orbit coupling, on the host's own cell, with a k-mesh of 3×3×3, and on the defect's closed shells, with the supercell's 48 sites and one k-point. A closed shell's quasiparticle gives the level with the atoms held, and our own code corrects that for the cell's size, taking its charge as a point. VASP's energy of the relaxation that follows is added where an electron leaves, and subtracted where one arrives. A level that takes several electrons at once is the mean of its steps. These levels weren't converged in the cell's size or checked against measurements, and a d or f level can depend strongly on the functional from which G₀W₀ starts.", "host's_gap_eV": 3.4, "levels": {"(−1/−2)": {"r²SCAN's_level_as_percent_of_HSE06's_gap": 86, "G₀W₀'s_level_above_its_valence_band_eV": 2.93, "as_percent_of_its_gap": 86, "steps": [{"from_charge": -2, "to_charge": -1, "G₀W₀'s_level_with_the_atoms_held_eV": 2.37, "r²SCAN's_relaxation_energy_eV": 0.55, "change_in_a_larger_supercell_eV": 0.01}]}}}}, "HSE06": {"method": {"name": "HSE06 supercell at one k-point, with the atoms relaxed from where r²SCAN left them after a search in PBEsol, and corrected for its size, with r²SCAN's changes of energy in a larger supercell of 96 atoms", "program": "Our DFT code, after the semilocal runs in VASP 6.6.1, with our own scripts for the search, the relaxations and the size correction", "known_error": "As it's run here, against 33 measured levels of 4d and 5d metals on a site (21 in Si or Ge), this method was 0.12 eV off on average, or 10% of the gap (32% at worst), and mostly too high, where guessing mid-gap is 26% off. Any that it didn't find in the gap (6) count as at its edge. That passed our mark. The tests of the method as it's run here weren't blind: the calculation, and our rules for which values count, were refined after results on those cases had been seen, though nothing was fitted to them."}, "values": {"host_band_gap_eV": 3.03, "stable_charges": [1, 0, -1, -2], "further_charges_may_be_stable": true, "transition_levels": [{"charges": "+1/0", "above_valence_band_eV": 0.68, "below_conduction_band_eV": 2.35}, {"charges": "0/-1", "above_valence_band_eV": 1.75, "below_conduction_band_eV": 1.29}, {"charges": "-1/-2", "above_valence_band_eV": 2.71, "below_conduction_band_eV": 0.32}], "capture_of_a_carrier": {"charge_before": -1, "captures": "hole", "zero_phonon_line_eV": 1.75, "relaxation_energy_eV": 0.65, "mean_phonon_energy_meV": 18, "huang_rhys_factor": 36.5, "classical_barrier_to_nonradiative_capture_eV": 0.47, "emission_peak_if_radiative_eV": 1.1, "emission_width_at_300_K_eV": 0.44}}}, "DD-RSH-CAM": {"method": {"name": "DD-RSH-CAM supercell at one k-point, with the atoms relaxed from where r²SCAN left them after a search in PBEsol, and corrected for its size, with r²SCAN's changes of energy in a larger supercell of 96 atoms", "program": "Our DFT code, after the semilocal runs in VASP 6.6.1, with our own scripts for the search, the relaxations and the size correction", "known_error": "As it's run here, against 31 measured levels of 4d and 5d metals on a site (21 in Si or Ge), this method was 0.17 eV off on average, or 13% of the gap (32% at worst), and mostly too high, where guessing mid-gap is 25% off. Any that it didn't find in the gap (6) count as at its edge. That passed our mark. It gave no value for 2 more. The tests of the method as it's run here weren't blind: the calculation, and our rules for which values count, were refined after results on those cases had been seen, though nothing was fitted to them."}, "values": {"host_band_gap_eV": 3.71, "stable_charges": [2, 1, 0, -1, -2], "further_charges_may_be_stable": true, "transition_levels": [{"charges": "+2/+1", "above_valence_band_eV": 0.03, "below_conduction_band_eV": 3.67}, {"charges": "+1/0", "above_valence_band_eV": 0.98, "below_conduction_band_eV": 2.73}, {"charges": "0/-1", "above_valence_band_eV": 2.16, "below_conduction_band_eV": 1.55}, {"charges": "-1/-2", "above_valence_band_eV": 3.24, "below_conduction_band_eV": 0.47}], "capture_of_a_carrier": {"charge_before": -1, "captures": "hole", "zero_phonon_line_eV": 2.16, "relaxation_energy_eV": 0.67, "mean_phonon_energy_meV": 19, "huang_rhys_factor": 35.9, "classical_barrier_to_nonradiative_capture_eV": 0.82, "emission_peak_if_radiative_eV": 1.49, "emission_width_at_300_K_eV": 0.45}}}}, "formation_energy_from_the_elements_in_mid_gap": {"about": "The guest comes from its element at 0 K, and any atom that it replaces returns to its own, so no compound limits their chemical potentials. The Fermi level is in the middle of HSE06's gap, and each method has its own lowest charge there. The elements have r²SCAN's structures and magnetic orders in each method, but for weak moments and moves worth under 0.05 eV, and any change that r²SCAN found in a larger supercell is added in each. Unless it's noted otherwise, the r²SCAN and rev-vdW-DF2 values are VASP's, shifted by our DFT code's difference from it on single points in r²SCAN. The HSE06 value comes from the same code and supercells as its levels, with no dispersion forces. The rev-vdW-DF2 value comes from single points in VASP on r²SCAN's structures and spins, at each charge within 0.5 eV of the lowest in r²SCAN. HSE06's and rev-vdW-DF2's formation energies haven't been checked against measurements. HSE06's value rests on elemental Pt, and a hybrid is poorly suited to a metal with partly filled d bands.", "r²SCAN": {"program": "VASP, shifted towards our DFT code", "charge": 0, "energy_eV": 3.09}, "HSE06": {"program": "our DFT code", "charge": 0, "energy_eV": 2.96, "by_charge_with_fermi_level_at_valence_band_top_eV": {"+1": 2.28, "0": 2.96, "−1": 4.71, "−2": 7.42}}, "rev-vdW-DF2": {"program": "VASP, shifted towards our DFT code", "charge": 0, "energy_eV": 3.1}, "agreement": {"on_the_sign": "they agree", "spread_eV": 0.14, "spread_as_percent_of_the_mean_size": 5}}, "explaining_quantities": {"about": "These are for the first supercell, and the charges that came out stable, except those whose energy is only an estimate. Each functional relaxes from the last one's structure, and stops once it's predicted to gain under 8 meV more (16 in r²SCAN, after its first step), so distances may be a few hundredths of an Å off its own minimum, or still the last one's. One k-point can split bonds that should be equal, by as much as 6% for a soft centre in a narrow gap, and so a splitting of that size doesn't show a real distortion. A guest's move off its site may be false too. Orbitals are Kohn–Sham ones at the supercell's one k-point, which misses the band edges, and count from that functional's own valence-band top with no correction for the cell's charge, so they aren't transition levels. The nearest atoms needn't all be bonded.", "host_band_edges_on_r²SCAN's_structure_with_the_mean_potentials_aligned": {"r²SCAN": {"valence_band_top_eV": 0.0, "conduction_band_bottom_eV": 2.4}, "HSE06": {"valence_band_top_eV": -0.42, "conduction_band_bottom_eV": 2.62}}, "host_static_permittivity_in_r²SCAN_principal_values": [8.8, 8.8, 8.8], "r²SCAN": {"moments_and_shares": "within VASP's atomic spheres", "nearest_atoms_of_the_replaced_atom_Å": {"S": [2.34, 2.34, 2.34], "Se": [2.42]}, "by_charge": {"+1": {"is_settled": false, "nearest_atoms_Å": {"S": [2.37, 2.37, 2.37], "Se": [2.49]}, "guest_off_its_site_Å": 0.05, "largest_move_of_a_host_atom_Å": 0.06, "the_cell's_moment_μB": 3, "moment_on_the_guest_μB": 1.21, "highest_filled_orbital": {"eV": -0.1, "percent_on_the_guest": 34}, "lowest_empty_orbital": {"eV": 0.55, "percent_on_the_guest": 54}}, "0": {"nearest_atoms_Å": {"S": [2.35, 2.36, 2.46], "Se": [2.56]}, "guest_off_its_site_Å": 0.33, "largest_move_of_a_host_atom_Å": 0.2, "the_cell's_moment_μB": 2, "moment_on_the_guest_μB": 0.95, "highest_filled_orbital": {"eV": 0.4, "percent_on_the_guest": 43}, "lowest_empty_orbital": {"eV": 1.22, "percent_on_the_guest": 62}}, "-1": {"nearest_atoms_Å": {"S": [2.3, 2.3, 2.94], "Se": [2.56]}, "guest_off_its_site_Å": 0.67, "largest_move_of_a_host_atom_Å": 0.26, "the_cell's_moment_μB": 1, "moment_on_the_guest_μB": 0.5, "highest_filled_orbital": {"eV": 1.09, "percent_on_the_guest": 68}, "lowest_empty_orbital": {"eV": 1.9, "percent_on_the_guest": 62}}, "-2": {"nearest_atoms_Å": {"S": [2.36, 2.37, 2.42], "Zn": [2.71, 2.92]}, "guest_off_its_site_Å": 0.84, "largest_move_of_a_host_atom_Å": 0.36, "the_cell's_moment_μB": 0, "highest_filled_orbital": {"eV": 1.47, "percent_on_the_guest": 67}, "lowest_empty_orbital": {"eV": 3.7, "percent_on_the_guest": 24}}}}, "HSE06": {"moments_and_shares": "Hirshfeld's and Voronoi's, in our DFT code", "nearest_atoms_of_the_replaced_atom_Å": {"S": [2.34, 2.34, 2.34], "Se": [2.42]}, "by_charge": {"+1": {"nearest_atoms_Å": {"S": [2.35, 2.35, 2.35], "Se": [2.47]}, "guest_off_its_site_Å": 0.04, "largest_move_of_a_host_atom_Å": 0.05, "the_cell's_moment_μB": 3, "moment_on_the_guest_μB": 1.35, "highest_filled_orbital": {"eV": -0.15, "percent_on_the_guest": 23}, "lowest_empty_orbital": {"eV": 1.23, "percent_on_the_guest": 43}}, "0": {"nearest_atoms_Å": {"S": [2.34, 2.34, 2.43], "Se": [2.53]}, "guest_off_its_site_Å": 0.31, "largest_move_of_a_host_atom_Å": 0.19, "the_cell's_moment_μB": 2, "moment_on_the_guest_μB": 1.06, "highest_filled_orbital": {"eV": 0.42, "percent_on_the_guest": 31}, "lowest_empty_orbital": {"eV": 2.0, "percent_on_the_guest": 50}}, "-1": {"nearest_atoms_Å": {"S": [2.28, 2.28, 2.97], "Se": [2.52]}, "guest_off_its_site_Å": 0.72, "largest_move_of_a_host_atom_Å": 0.25, "the_cell's_moment_μB": 1, "moment_on_the_guest_μB": 0.55, "highest_filled_orbital": {"eV": 1.13, "percent_on_the_guest": 40}, "lowest_empty_orbital": {"eV": 2.78, "percent_on_the_guest": 48}}, "-2": {"nearest_atoms_Å": {"S": [2.34, 2.36, 2.42], "Zn": [2.71, 2.91]}, "guest_off_its_site_Å": 0.83, "largest_move_of_a_host_atom_Å": 0.36, "the_cell's_moment_μB": 0, "highest_filled_orbital": {"eV": 1.5, "percent_on_the_guest": 50}, "lowest_empty_orbital": {"eV": 4.38, "percent_on_the_guest": 13}}}}, "DD-RSH-CAM": {"moments_and_shares": "Hirshfeld's and Voronoi's, in our DFT code", "nearest_atoms_of_the_replaced_atom_Å": {"S": [2.34, 2.34, 2.34], "Se": [2.42]}, "by_charge": {"+2": {"nearest_atoms_Å": {"S": [2.28, 2.28, 2.29], "Se": [2.42]}, "guest_off_its_site_Å": 0.35, "largest_move_of_a_host_atom_Å": 0.27, "the_cell's_moment_μB": 0, "highest_filled_orbital": {"eV": -0.47, "percent_on_the_guest": 11}, "lowest_empty_orbital": {"eV": 1.17, "percent_on_the_guest": 33}}, "+1": {"nearest_atoms_Å": {"S": [2.34, 2.34, 2.34], "Se": [2.46]}, "guest_off_its_site_Å": 0.03, "largest_move_of_a_host_atom_Å": 0.05, "the_cell's_moment_μB": 3, "moment_on_the_guest_μB": 1.41, "highest_filled_orbital": {"eV": -0.21, "percent_on_the_guest": 19}, "lowest_empty_orbital": {"eV": 1.91, "percent_on_the_guest": 44}}, "0": {"nearest_atoms_Å": {"S": [2.35, 2.35, 2.42], "Se": [2.52]}, "guest_off_its_site_Å": 0.32, "largest_move_of_a_host_atom_Å": 0.2, "the_cell's_moment_μB": 2, "moment_on_the_guest_μB": 1.13, "highest_filled_orbital": {"eV": 0.38, "percent_on_the_guest": 27}, "lowest_empty_orbital": {"eV": 2.77, "percent_on_the_guest": 50}}, "-1": {"nearest_atoms_Å": {"S": [2.28, 2.28, 2.95], "Se": [2.52]}, "guest_off_its_site_Å": 0.73, "largest_move_of_a_host_atom_Å": 0.26, "the_cell's_moment_μB": 1, "moment_on_the_guest_μB": 0.59, "highest_filled_orbital": {"eV": 1.18, "percent_on_the_guest": 38}, "lowest_empty_orbital": {"eV": 3.59, "percent_on_the_guest": 48}}, "-2": {"nearest_atoms_Å": {"S": [2.34, 2.36, 2.42], "Zn": [2.71, 2.92]}, "guest_off_its_site_Å": 0.83, "largest_move_of_a_host_atom_Å": 0.36, "the_cell's_moment_μB": 0, "highest_filled_orbital": {"eV": 1.61, "percent_on_the_guest": 48}, "lowest_empty_orbital": {"eV": 5.04, "percent_on_the_guest": 12}}}}}, "structure": {"host": {"relaxed_in": "r²SCAN", "relaxed_by": "our DFT code", "cell": {"a": 5.459}, "sites": [["Zn", "4e", 0.2564, 0.2564, 0.2564], ["Se", "1a", 0, 0, 0], ["S", "3c", 0, 0.5, 0.5]], "starting_structure": "an ordered model of a disordered alloy, made by putting other elements into a structure from the Materials Project or the Crystallography Open Database and relaxing it with the learned potential PET-OMat"}, "defect_in_r²SCAN": {"supercell_vectors_Å": [[-5.459, -5.459, 5.459], [-5.459, 5.459, 5.459], [-5.459, 0.0, -10.918]], "the_16_nearest_atoms_from_the_guest_by_charge_Å": {"+1, not settled": [["S", 1.31, -1.46, 1.33], ["S", -1.46, 1.32, 1.33], ["S", 1.33, 1.32, -1.45], ["Se", -1.44, -1.45, -1.43], ["Zn", 0.0, 2.64, 2.66], ["Zn", 2.66, 2.64, 0.0], ["Zn", 2.66, -0.02, 2.66], ["Zn", -0.08, 2.65, -2.85], ["Zn", -2.87, 2.65, -0.06], ["Zn", 2.65, -0.06, -2.86], ["Zn", 2.65, -2.87, -0.04], ["Zn", -2.86, -0.07, 2.66], ["Zn", -0.05, -2.87, 2.66], ["Zn", -2.85, -0.01, -2.84], ["Zn", -0.01, -2.86, -2.85], ["Zn", -2.86, -2.86, -0.01]], "0": [["S", -1.56, 1.0, 1.45], ["S", 1.46, 0.99, -1.57], ["S", 1.28, -1.66, 1.27], ["Se", -1.38, -1.65, -1.39], ["Zn", -0.03, 2.31, 2.65], ["Zn", 2.66, 2.31, -0.04], ["Zn", -2.84, 2.31, -0.02], ["Zn", -0.01, 2.31, -2.85], ["Zn", 2.64, -0.32, 2.63], ["Zn", -2.91, -0.36, 2.72], ["Zn", -2.82, -0.32, -2.83], ["Zn", 2.73, -0.37, -2.92], ["Zn", -0.01, -3.09, 2.61], ["Zn", 2.63, -3.09, -0.02], ["S", 1.31, 3.69, 1.3], ["Zn", -2.8, -3.09, -0.03]], "-1": [["S", -1.47, 0.73, 1.61], ["S", 1.62, 0.72, -1.47], ["Se", -1.19, -1.93, -1.19], ["S", 1.47, -2.07, 1.47], ["Zn", 0.13, 2.0, -2.68], ["Zn", -2.68, 2.01, 0.13], ["Zn", 2.79, 1.95, 0.13], ["Zn", 0.11, 1.96, 2.79], ["Zn", -2.64, -0.67, -2.64], ["Se", -1.26, 3.42, -1.27], ["S", 1.46, 3.37, 1.47], ["Zn", 2.77, -0.71, 2.77], ["Zn", -2.73, -0.7, 2.89], ["Zn", 2.9, -0.69, -2.74], ["Zn", -2.59, -3.37, 0.15], ["Zn", 0.15, -3.37, -2.6]], "-2": [["S", 0.79, -2.02, 0.93], ["S", 0.81, 0.97, -2.0], ["S", -2.04, 0.96, 0.9], ["Zn", 1.86, -0.26, 1.95], ["Zn", 1.96, 2.12, -0.4], ["Zn", -0.57, 2.2, 2.13], ["Se", -1.9, -1.72, -1.8], ["S", 3.57, 0.96, 0.88], ["S", 0.74, 0.95, 3.64], ["S", 0.76, 3.7, 0.87], ["Zn", 2.1, -3.23, -0.48], ["Zn", 2.08, -0.42, -3.29], ["Zn", -0.62, -3.24, 2.24], ["Zn", -3.35, -0.4, 2.18], ["Zn", -0.54, 2.27, -3.3], ["Zn", -3.38, 2.24, -0.44]]}}}, "notes": {"on all the methods": ["Charges from +4 to −3 were calculated, in a supercell of 48 atoms whose images lie 9.5 Å apart. There, at one mean-value k-point, away from Γ, VASP relaxed 89 defect structures with PBEsol, and then, with r²SCAN, the best at each charge that the defect held. A relaxation stops, often at its first step in the second functional, once it is predicted to gain under 4 meV more in the first or 8 meV in the second (16 after its first step), and that gain is counted. One that runs out of steps may have up to 50 meV left. The size correction (after Kumagai and Oba) uses a static permittivity of 8.8. Of the structures in PBEsol, 44 began from random distortions, at charges of +2, +1, 0, −1 and −2. Where PBEsol left other forms near the best there, the lowest few were relaxed in r²SCAN too. Last, nine in PBEsol began from the best structure of a nearby charge. That stage found no clearly lower state that is counted. Since the first supercell's size can decide between close structures, four more of them, at charges of −1 and −2, were relaxed in r²SCAN in a larger one too. No clearly lower state came of that.", "Only the nearest neighbours are listed, so longer bonds may be left out.", "Every value leaves out spin–orbit coupling, which in r²SCAN narrows the host's gap by 0.05 eV (2%). It is strong in the 5d shell of Pt, so any level or spin that involves that shell is less sure.", "The host was relaxed with its symmetry kept. On a coarser k-mesh that both codes took, VASP's gap with the supercell's PAW files differs from our DFT code's in HSE06 by −0.020 eV (−0.7%), and in DD-RSH-CAM by −0.018 eV (−0.5%).", "DD-RSH-CAM's share of exact exchange comes from the electronic permittivity in r²SCAN, and wasn't made self-consistent.", "The search can still miss a lower structure. In 91 settled defects of a random sample, twelve further random starting structures at each charge that they held lowered the least energy at some Fermi level by over 0.1 eV in 11, in r²SCAN's first supercell. The median of those falls was 0.4 eV (17% of the gap), and the largest 1.9 eV. Counting unstable charges too, 27 of 424 states fell by over 0.1 eV. This record's values include no such further random structures.", "To scale any error here, 0.1 eV is 3.3% of this crystal's gap in HSE06. The tests and other runs of ours that the methods' notes cite mostly used earlier builds of the programs."], "on r²SCAN": ["Aligned by the mean electrostatic potential, HSE06's valence-band top lies 0.42 eV below r²SCAN's, and its conduction-band bottom 0.22 eV above r²SCAN's, whose gap is 2.40 eV with the supercell's settings. Unless it is said below, a deep level stays put while those edges move, so its depth changes by that edge's shift.", "With r²SCAN, VASP also relaxed the states that are stable or nearly so in a larger supercell, of 96 atoms whose images lie 13.4 Å apart, and corrected them likewise. That changed their energies by −0.15 eV at +2, −0.09 eV at +1, +0.03 eV at 0, +0.01 eV at −1 and +0.02 eV at −2. The results include those changes, while the structures and the relaxation that follows a capture are the first cell's. Any other charge takes the change of the nearest one that was repeated. Counting from the valence-band top, the first cell alone gave (+1/0) at 0.70 eV; (0/−1) at 1.80 eV; (−1/−2) at 2.59 eV. A still larger cell might move (+1/0) by up to as much again, either way.", "At a charge of +1, with three unpaired electrons and 52% of the atoms' spin on one Pt, it has 3 S at 2.37 Å and 1 Se at 2.49 Å, where Zn had 3 S at 2.34 Å and 1 Se at 2.42 Å. At a charge of 0, with two unpaired electrons and 61% of the atoms' spin on one Pt, it has 3 S at 2.35 to 2.46 Å and 1 Se at 2.56 Å, where Zn had 3 S at 2.34 Å and 1 Se at 2.42 Å, and lies 0.3 Å off the site. At a charge of −1, with one unpaired electron and 65% of the atoms' spin on one Pt, it has 2 S at 2.30 Å and 1 Se at 2.56 Å, where Zn had 3 S at 2.34 Å and 1 Se at 2.42 Å (of which 1 S is now 2.94 Å away), and lies 0.7 Å off the site. At a charge of −2, it has 3 S at 2.36 to 2.42 Å and 1 Zn at 2.71 Å, where Zn had 3 S at 2.34 Å and 1 Se at 2.42 Å (of which 1 Se is now 3.13 Å away), and lies 0.8 Å off the site.", "These energies put the crystal 8 meV per atom above its competing phases of other formulas, which is within the functional's error, so it is taken as level with them, which narrows the chemical potentials' range or fixes them.", "Of that relaxation, 0.11 eV is the correction for the cell's size, mostly for the ions' polarisation beyond it. The motion and its forces are only those within the cell. By the forces that set off that motion, the phonons' mean energy is 18 meV, and so the Huang–Rhys factor is 28. That makes the band 0.22 eV wide at half its height in the cold, and 0.39 eV at 300 K. The two states' parabolas cross 0.81 eV up, which is the classical barrier to capture without light. Any error in HSE06's gap passes into these energies. Stiff modes rule the phonons' mean energy, so the Huang–Rhys factor is a lower bound. This isn't the light of a transition within Pt's own d or f shells, which wasn't calculated. In our tests of an earlier version of this method in GaN, emission peaks were 0.15 to 0.9 eV too low, or 4 to 26% of its gap.", "Where Pt has a partly filled d or f shell, its levels are less sure, since r²SCAN misplaces such a shell. The spin isn't settled, since in the first supercell, with one unpaired electron the charge of +1 lies only about 0.02 eV higher than with three. The search stops at a charge of −3, though the defect may have room for more electrons. So a level may be missing, and the formation energy too high where the Fermi level is high. Runs beyond it were made, but some didn't settle or moved atoms too far out for this cell.", "With the Fermi level at the valence-band top, the formation energy is 2.97 eV at a charge of +4 and 10.97 eV at −3. By these runs those charges are never stable, and in a larger cell the defect may not keep them.", "The size correction reaches 2.0 eV in the first supercell, so the energy at a charge of +3 is less sure. HSE06 often makes so wide a gap too narrow, by a few tenths of an eV or, in the widest, by over 2 eV, so levels may lie further from one edge or both than is given, and one just inside the true gap may be missed. The edges' error also passes into the formation energies of charged states, and of those with a shallow or localised carrier.", "The chemical potentials rest on energies at 0 K in r²SCAN, by our DFT code, of the elements, the host and any competing phases, each relaxed within its symmetry and searched for lower magnetic states in small cells. Those phases were picked from lists of known and predicted crystals by earlier calculations and learned potentials' estimates, so one may have been missed. Unmeasured cells that seem to be only the host with a little of the guest weren't counted.", "The formation energy depends only on the difference between the two chemical potentials, and other pairs may give the same."], "on HSE06": ["Our DFT code then relaxed the perfect cell and ten of the defect's structures in HSE06, on the same lattice. The perfect cell's atoms hardly moved. The valence-band top and the gap of 3.03 eV are HSE06's by our DFT code for the crystal's own cell, whose atoms were relaxed likewise, but on a k-mesh and with its symmetry kept. That hardly changed the gap.", "At each structure's end our DFT code searched for a lower electronic state, with the net spin free. The atoms were held in that search, so it can miss a state that is lower only once they have moved. For the states that count it found none more than 0.03 eV lower.", "With r²SCAN, VASP also relaxed the states that are stable or nearly so in a larger supercell, of 96 atoms whose images lie 13.4 Å apart, and corrected them likewise. That changed their energies by −0.15 eV at +2, −0.09 eV at +1, +0.03 eV at 0, +0.01 eV at −1 and +0.02 eV at −2. HSE06 wasn't run in that cell, and its energies at those charges are given the same changes. A still larger cell might move a level by up to as much again, either way. Any other charge takes the change of the nearest one that was repeated.", "As the Fermi level rises through the gap, the defect's charge goes from +1 to 0, then −1, then −2. (+1/0) lies 0.68 eV above the valence-band top and 2.35 eV below the conduction-band bottom. (0/−1) lies 1.75 eV above the valence-band top and 1.29 eV below the conduction-band bottom. (−1/−2) lies 2.71 eV above the valence-band top and 0.32 eV below the conduction-band bottom.", "At a charge of +1, with three unpaired electrons and 45% of the atoms' spin on one Pt, it has 3 S at 2.35 Å and 1 Se at 2.47 Å, where Zn had 3 S at 2.34 Å and 1 Se at 2.42 Å. At a charge of 0, with two unpaired electrons and 53% of the atoms' spin on one Pt, it has 3 S at 2.34 to 2.43 Å and 1 Se at 2.53 Å, where Zn had 3 S at 2.34 Å and 1 Se at 2.42 Å, and lies 0.3 Å off the site. At a charge of −1, with one unpaired electron and 55% of the atoms' spin on one Pt, it has 2 S at 2.28 Å and 1 Se at 2.52 Å, where Zn had 3 S at 2.34 Å and 1 Se at 2.42 Å (of which 1 S is now 2.97 Å away), and lies 0.7 Å off the site. At a charge of −2, it has 3 S at 2.34 to 2.42 Å and 1 Zn at 2.71 Å, where Zn had 3 S at 2.34 Å and 1 Se at 2.42 Å (of which 1 Se is now 3.07 Å away), and lies 0.8 Å off the site.", "The defect's own relaxation in HSE06 gained 0.08 eV at +4, 0.05 eV at +3, 0.04 eV at +2, 0.02 eV at +1, 0.02 eV at 0, 0.02 eV at −1, 0.01 eV at −2 and 0.02 eV at −3.", "At a charge of −1 the defect can capture a hole from the valence-band top, which frees 1.75 eV. The atoms then move, by 6.4 amu^½ Å in mass-weighted distance, and give 0.65 eV to phonons, so the emission peaks at 1.10 eV. Of that relaxation, 0.12 eV is the correction for the cell's size, mostly for the ions' polarisation beyond it. The motion and its forces are only those within the cell. By the forces that set off that motion, the phonons' mean energy is 18 meV, and so the Huang–Rhys factor is 36. That makes the band 0.25 eV wide at half its height in the cold, and 0.44 eV at 300 K. The two states' parabolas cross 0.47 eV up, which is the classical barrier to capture without light. Any error in HSE06's gap passes into these energies. Stiff modes rule the phonons' mean energy, so the Huang–Rhys factor is a lower bound. This isn't the light of a transition within Pt's own d or f shells, which wasn't calculated. This hybrid's light, as it's calculated here, wasn't checked against measurement.", "Where Pt has a partly filled d or f shell, its levels are less sure, since its starting structures and spins come from semilocal functionals, and a hybrid too can misplace such a shell. The search stops at a charge of −3, though the defect may have room for more electrons. So a level may be missing where the Fermi level is high. Runs beyond it were made, but some didn't settle or moved atoms too far out for this cell.", "HSE06 often makes so wide a gap too narrow, by a few tenths of an eV or, in the widest, by over 2 eV, so levels may lie further from one edge or both than is given, and one just inside the true gap may be missed.", "The search can miss holes that are trapped on separate anions, and the hybrid was given a further start for them only where its notes say so, on one choice of atoms. So a state with several holes may lie lower than any here, by some tenths of an eV or more, which would move or add levels on the valence band's side."], "on DD-RSH-CAM": ["Our DFT code then relaxed the perfect cell and ten of the defect's structures in DD-RSH-CAM, on the same lattice. The perfect cell's atoms hardly moved. The valence-band top and the gap of 3.71 eV are DD-RSH-CAM's by our DFT code for the crystal's own cell, whose atoms were relaxed likewise, but on a k-mesh and with its symmetry kept. That widened the gap by 0.01 eV. DD-RSH-CAM's share of exact exchange falls from 100% at short range to 18% at long range, which is the inverse of the crystal's electronic permittivity, and is half way between at 0.4 Å.", "At each structure's end our DFT code searched for a lower electronic state, with the net spin free. The atoms were held in that search, so it can miss a state that is lower only once they have moved. For the states that count it found none more than 0.03 eV lower.", "With r²SCAN, VASP also relaxed the states that are stable or nearly so in a larger supercell, of 96 atoms whose images lie 13.4 Å apart, and corrected them likewise. That changed their energies by −0.15 eV at +2, −0.09 eV at +1, +0.03 eV at 0, +0.01 eV at −1 and +0.02 eV at −2. DD-RSH-CAM wasn't run in that cell, and its energies at those charges are given the same changes. A still larger cell might move a level by up to as much again, either way. Any other charge takes the change of the nearest one that was repeated.", "As the Fermi level rises through the gap, the defect's charge goes from +2 to +1, then 0, then −1, then −2. (+2/+1) lies 0.03 eV above the valence-band top and 3.67 eV below the conduction-band bottom. (+1/0) lies 0.98 eV above the valence-band top and 2.73 eV below the conduction-band bottom. (0/−1) lies 2.16 eV above the valence-band top and 1.55 eV below the conduction-band bottom. (−1/−2) lies 3.24 eV above the valence-band top and 0.47 eV below the conduction-band bottom.", "That puts (+1/0) 2.21 eV, (0/−1) 1.25 eV and (−1/−2) 0.43 eV below HSE06's conduction-band bottom.", "At a charge of +2, it has 3 S at 2.28 Å and 1 Se at 2.42 Å, where Zn had 3 S at 2.34 Å and 1 Se at 2.42 Å, and lies 0.3 Å off the site. At a charge of +1, with three unpaired electrons and 47% of the atoms' spin on one Pt, it has 3 S at 2.34 Å and 1 Se at 2.46 Å, where Zn had 3 S at 2.34 Å and 1 Se at 2.42 Å. At a charge of 0, with two unpaired electrons and 56% of the atoms' spin on one Pt, it has 3 S at 2.35 to 2.42 Å and 1 Se at 2.52 Å, where Zn had 3 S at 2.34 Å and 1 Se at 2.42 Å, and lies 0.3 Å off the site. At a charge of −1, with one unpaired electron and 59% of the atoms' spin on one Pt, it has 2 S at 2.28 Å and 1 Se at 2.52 Å, where Zn had 3 S at 2.34 Å and 1 Se at 2.42 Å (of which 1 S is now 2.95 Å away), and lies 0.7 Å off the site. At a charge of −2, it has 3 S at 2.34 to 2.42 Å and 1 Zn at 2.71 Å, where Zn had 3 S at 2.34 Å and 1 Se at 2.42 Å (of which 1 Se is now 3.04 Å away), and lies 0.8 Å off the site.", "The defect's own relaxation in DD-RSH-CAM gained 0.13 eV at +4, 0.09 eV at +3, 0.09 eV at +2, 0.02 eV at +1, 0.02 eV at 0, 0.02 eV at −1, 0.02 eV at −2 and 0.04 eV at −3.", "At a charge of −1 the defect can capture a hole from the valence-band top, which frees 2.16 eV. The atoms then move, by 6.4 amu^½ Å in mass-weighted distance, and give 0.67 eV to phonons, so the emission peaks at 1.49 eV. Of that relaxation, 0.12 eV is the correction for the cell's size, mostly for the ions' polarisation beyond it. The motion and its forces are only those within the cell. By the forces that set off that motion, the phonons' mean energy is 19 meV, and so the Huang–Rhys factor is 36. That makes the band 0.26 eV wide at half its height in the cold, and 0.45 eV at 300 K. The two states' parabolas cross 0.82 eV up, which is the classical barrier to capture without light. Any error in DD-RSH-CAM's gap passes into these energies. Stiff modes rule the phonons' mean energy, so the Huang–Rhys factor is a lower bound. This isn't the light of a transition within Pt's own d or f shells, which wasn't calculated. This hybrid's light, as it's calculated here, wasn't checked against measurement.", "Where Pt has a partly filled d or f shell, its levels are less sure, since its starting structures and spins come from semilocal functionals, and a hybrid too can misplace such a shell. That near the valence-band top, and at so high a charge, (+2/+1) may not lie in the gap at all, given the error of the correction for the cell's size. The search stops at a charge of −3, though the defect may have room for more electrons. So a level may be missing where the Fermi level is high. Runs beyond it were made, but some didn't settle or moved atoms too far out for this cell.", "The search can miss holes that are trapped on separate anions, and the hybrid was given a further start for them only where its notes say so, on one choice of atoms. So a state with several holes may lie lower than any here, by some tenths of an eV or more, which would move or add levels on the valence band's side."]}, "run_times": ["HSE06 single point, with a search for lower states, in our DFT code, 2 runs (48 atoms): 123 to 280 s each on 8 vCPUs (AMD EPYC, Intel Xeon).", "HSE06 relaxation, with a search for lower states, in our DFT code, 11 runs (48 atoms): 52 to 650 s each on 8 vCPUs (AMD EPYC, Intel Xeon).", "HSE06 band edges of the host in our DFT code, 2 runs (8 atoms): 10 s each on 16 vCPUs (Intel Xeon).", "HSE06 relaxation of the host's own cell in our DFT code (8 atoms): 12 s on 8 vCPUs (AMD EPYC).", "DD-RSH-CAM single point, with a search for lower states, in our DFT code, 2 runs (48 atoms): 418 to 678 s each on 8 vCPUs (Intel Xeon).", "DD-RSH-CAM relaxation, with a search for lower states, in our DFT code, 11 runs (48 atoms): 73 to 958 s each on 8 vCPUs (AMD EPYC, Intel Xeon).", "DD-RSH-CAM band edges of the host in our DFT code, 2 runs (8 atoms): 15 to 16 s each on 16 vCPUs (AMD EPYC, Intel Xeon).", "DD-RSH-CAM relaxation of the host's own cell in our DFT code (8 atoms): 11 s on 8 vCPUs (AMD EPYC).", "HSE06 single point of a reference in our DFT code, 2 runs (1 to 2 atoms): 9 to 24 s each on 8 vCPUs (AMD EPYC).", "r²SCAN single point, with a search for lower states, in our DFT code, 5 runs (48 atoms): 34 to 259 s each on 8 vCPUs (AMD EPYC, Intel Xeon).", "r²SCAN single point of a reference in our DFT code, 2 runs (1 to 2 atoms): 3 to 10 s each on 8 vCPUs (AMD EPYC).", "G₀W₀ of the host in our DFT code (8 atoms): 11 s on 16 vCPUs (AMD EPYC).", "G₀W₀ of a doped supercell in our DFT code (48 atoms): 41 s on 16 vCPUs (AMD EPYC)."]}